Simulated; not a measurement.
{"title": "First ligand exchange, on α-cristobalite SiO₂(101) with 4.9 single silanols per nm²: Si₂Cl₆ binds at O–H and loses Cl as HCl, helped by one MeNH₂ from the gas, which leaves bound to the hydrogen halide", "sort": "first ligand exchange", "process": "Steps of this sort occur in a precursor's half-cycle of atomic layer deposition. These molecules and this surface are one of many combinations that were calculated for comparison, and need not be a working process.", "equation": "O–H* + Si₂Cl₆ + MeNH₂ → O–Si(SiCl₃)Cl₂* + MeNH₂·HCl", "notation": "A star marks what is bound to the surface. SiCl₃ is trichlorosilyl. Energies from the gas include the helping molecule's own adsorption.", "surface": "α-cristobalite SiO₂(101) with 4.9 single silanols per nm²", "molecules": ["Si₂Cl₆, hexachlorodisilane (HCDS)", "MeNH₂, methylamine"], "series": [{"series": "on α-cristobalite SiO₂(101) with 4.9 single silanols per nm²: a precursor of Si binds at O–H and loses Cl as HCl, helped by one MeNH₂ from the gas, which leaves bound to the hydrogen halide", "what_changes": "the rest of the precursor", "here": "Si₂Cl₆"}, {"series": "on α-cristobalite SiO₂(101) with 4.9 single silanols per nm²: Si₂Cl₆ binds at O–H and loses Cl as HCl, with or without a helper, whose own adsorption counts in energies from the gas", "what_changes": "the helping molecule", "here": "one MeNH₂ from the gas, which leaves bound to the hydrogen halide"}], "method": {"slab": "The slab was cut from the bulk crystal, with two sheets of tetrahedra. Its lowest layers are held at the bulk's places, and their cut bonds are capped with H. Its top was annealed with the learned potential PET-MAD-S 1.6, and r²SCAN+rVV10 then chose among several forms. The cell has r²SCAN+rVV10's own lattice constants. For this record DFT relaxed all but the 40 held atoms of the slab's 112 (Si₃₂H₁₆O₆₄), in a periodic cell of 12.86 by 12.86 Å at 99° (1.63 nm²) that is 27.5 Å high. Any DFT that went into making the slab beforehand, as for its lattice constants, was done in our DFT code, another plane-wave PAW code.", "dft": "Plane-wave PAW DFT in VASP 6.6.1, with a cutoff of 500 eV, the Γ point alone, Gaussian smearing of 0.01 eV and a dipole correction. Each gas is one molecule in a box, at the same cutoff. The PAW datasets are VASP's C_GW_new, Cl_h, H_GW, N_GW_new, O_GW_new and Si, whose projectors are applied in real space on slabs. Structures were converged on r²SCAN+rVV10's own forces, to 0.03 eV/Å unless a doubt says otherwise, by our optimiser, in which a learned potential only chooses the next point. Each energy is then a single point from a fresh start, with its total moment held at a whole number. Where a closed shell on a slab had orbitals that polarise easily, or a narrow gap, a start with opposed moments was tried too, and a triplet if that won, if the gap was narrow or, in r²SCAN+rVV10, if one atom had filled and empty levels close together. A molecule with a small gap was tried at other total moments. Other methods began from r²SCAN+rVV10's moments, and on a slab kept an open shell's total. The lowest state is given, and that search can miss a lower one. The values in HSE06-D3(BJ), rev-vdW-DF2 and RPBE are such single points on r²SCAN+rVV10's structures, and not those methods' own minima or saddles. RPBE has no dispersion term, so can put a state that dispersion binds, as it does a large adsorbed molecule, far too high. Short launches in RPBE start each run, seed its spins, and print the charges of r²SCAN+rVV10's orbitals, which they then hold still. Their energies and forces, of which VASP can warn, aren't used.", "search": "Paths were searched with the potential PET-MAD (PET-MAD-S 1.6, learned from r²SCAN without spin), with D3(BJ) added. From 4 choices of reacting atoms it relaxed 337 poses with the bonds half made, tried to climb from 45 of them to saddles, and drove the bonds from 20 other starts, and found 36 paths, repeats included. A second learned potential made 174 further searches for saddles and relaxed 200 poses of the adsorbed gas. 9 of the lowest paths were then tried in DFT. The record gives one that runs downhill from the gas if there is one, and otherwise the lowest, preferring those without side reactions. Each saddle has a negative curvature in DFT, and was followed down on both sides. A lower path, or another reaction altogether, may exist. Any barrier between the gas and the path's start wasn't searched for in DFT.", "clusters": "A value “on a cluster” is the slab's in HSE06-D3(BJ), plus the named method's less HSE06-D3(BJ)'s on CH9Cl6NOSi3, which is cut from each structure around the reacting atoms, with H on its 3 cut bonds. A gas is its own cluster. Those runs are PySCF's, all-electron and scalar-relativistic (X2C), with density fitting and no counterpoise correction. The functionals are in x2c-TZVPPall with added diffuse functions, and the VV10 and rVV10 terms are evaluated on densities that were converged without them. Whatever the cluster leaves out, such as most of a molecule's binding by dispersion, stays the hybrid's. As a test of the cut, the change from r²SCAN+rVV10 to HSE06-D3(BJ) in the barrier differs by 0.01 eV between cluster and slab, or 2% of that value. In six other cases, ωB97M-V's values on a cluster lay a mean 0.07 eV (6%) from its values on the whole slab in our DFT code, mostly binding more, and 0.19 eV (25%) for one adsorption.", "zero_point_terms": "They are harmonic, from the vibrations of 18 atoms at and around the reacting bonds, with all the others held. Each is for r²SCAN+rVV10's own states, and needn't suit a method whose value is between others. DFT's are from central differences of 0.03 Å, which soften the turning of an X–H, so that a free H₂'s or HF's reads up to about 200i cm⁻¹. "}, "known_errors": ["This sort of step missed our check against measurements. Against 4 measured apparent activation energies, of silanes with silica's OH and of water with Al–CH₃, with zero-point terms added, r²SCAN+rVV10 was off by 0.27 eV on average (31% of their mean size), and too low in 2. On the same structures the error was 0.26 eV (30%) in HSE06-D3(BJ), 0.28 eV (33%) in rev-vdW-DF2, 0.48 eV (56%) in RPBE. Of 5 differences over 0.3 eV between those cases, r²SCAN+rVV10 had the right sign in 3, and was off by 0.45 eV (55%) on average. One reference was measured in supercritical CO₂, and one is our slope through two measured rates. No barrier of a metal precursor, or on a nitride, was checked. As a rough test of energies, one molecule's ligand exchanges in r²SCAN+rVV10 released this share of a whole cycle's measured heat, which includes the film's condensation: 72% for Al₂O₃. These checks, and any counts of repeated searches, are from calculations in our DFT code, another code. On our DFT code's structures for 81 cases, VASP's barriers and energies differed from that code's by a mean 0.016 eV in r²SCAN+rVV10 (1.4% of their mean size), by 0.009 eV or less in HSE06-D3(BJ) and RPBE (under 1%), and by 0.031 eV in rev-vdW-DF2 (3%). In the 38 quickest of 64 cases that were repeated whole, r²SCAN+rVV10's values differed by a median 0.013 eV (1%). But three of those searches ended with another path or site, and had values up to fourfold, or 1.5 eV, apart.", "In 97 random steps of this kind, searched with one potential, a second search with twice the tries found a path more than 0.1 eV lower, or one with no barrier, in 16, where barriers averaged 0.9 eV. Three slower ones hadn't ended, and neither search can find a mechanism that wasn't among its routes.", "In our DFT code, a finer k-mesh moved barriers and reaction energies by under 0.01 eV on average (under 1%), and by 0.17 eV at most.", "Energies are electronic ones, extrapolated to no smearing, with no zero-point, thermal or entropy terms and no spin–orbit coupling. They hold for this slab and coverage, and the slab's size wasn't varied for this case."], "doubts": ["Some of these results are doubtful; see the notes after them."], "reacting_bonds": {"site_and_mechanism": "at an OH bonded to one Si, with that group's own hydrogen, with MeNH₂ taking the proton", "bonds_to_form": ["Si113–O105"], "bonds_to_break": ["O105–H109", "Si113–Cl119"], "pairs_that_the_search_drew_together": ["H109–N122", "H109–Cl119"]}, "outcome": "Three saddles were found on the path. The path's largest rise is from the path's end to the products apart.", "values": [{"quantity": "barrier", "definition": "The energy of saddle 2 less that of intermediate 1. It's the path's largest rise from a minimum to a later saddle.", "eV": {"r²SCAN+rVV10": 0.85, "HSE06-D3(BJ)": 0.89, "rev-vdW-DF2": 0.81, "RPBE": 0.98, "ωB97M-V on a cluster": 0.84}, "agreement": "The slab's 3 methods with dispersion span 0.08 eV, or 9% of r²SCAN+rVV10's value.", "zero_point_term_to_add_eV": {"r²SCAN+rVV10": -0.02}}, {"quantity": "saddle's energy from the gas", "definition": "The energy of saddle 1 less that of the reactants apart. It's negative where the saddle lies below the gas's level. In RPBE, another of the path's saddles or minima gives a larger value, which is the one given.", "eV": {"r²SCAN+rVV10": -1.26, "HSE06-D3(BJ)": -1.31, "rev-vdW-DF2": -1.15, "RPBE": 0.68, "ωB97M-V on a cluster": -1.27}, "agreement": "The slab's 3 methods with dispersion agree on the sign, and span 0.16 eV, or 13% of r²SCAN+rVV10's value. RPBE, without dispersion, has the opposite sign to r²SCAN+rVV10.", "zero_point_term_to_add_eV": {"r²SCAN+rVV10": 0.02}}, {"quantity": "reverse barrier", "definition": "The energy of saddle 1 less that of the path's end. It's the largest such rise on the way back from the path's end. In RPBE, another of the path's saddles or minima gives a larger value, which is the one given.", "eV": {"r²SCAN+rVV10": 1.5, "HSE06-D3(BJ)": 1.6, "rev-vdW-DF2": 1.44, "RPBE": 1.6, "ωB97M-V on a cluster": 1.63}, "agreement": "The slab's 3 methods with dispersion span 0.16 eV, or 11% of r²SCAN+rVV10's value.", "zero_point_term_to_add_eV": {"r²SCAN+rVV10": -0.15}}, {"quantity": "largest rise", "definition": "Each method's own largest rise from one state to a later one, between the reactants and the products, among the states that it calculated. In r²SCAN+rVV10 it's from the path's end to the products apart.", "eV": {"r²SCAN+rVV10": 1.64, "HSE06-D3(BJ)": 1.7, "rev-vdW-DF2": 1.59, "RPBE": 0.98, "ωB97M-V on a cluster": 1.78}, "agreement": "The slab's 3 methods with dispersion span 0.11 eV, or 7% of r²SCAN+rVV10's value.", "zero_point_term_to_add_eV": {"r²SCAN+rVV10": -0.2}}, {"quantity": "adsorption energy", "definition": "The energy of the adsorbed complex less that of the reactants apart. It's negative where the gas binds, before it reacts. Only places near the reacting sites were searched.", "eV": {"r²SCAN+rVV10": -1.54, "HSE06-D3(BJ)": -1.6, "rev-vdW-DF2": -1.46, "RPBE": 0.03, "ωB97M-V on a cluster": -1.49}, "agreement": "The slab's 3 methods with dispersion agree on the sign, and span 0.14 eV, or 9% of r²SCAN+rVV10's value.", "zero_point_term_to_add_eV": {"r²SCAN+rVV10": 0.05}}, {"quantity": "reaction energy", "definition": "The energy of the products apart less that of the reactants apart. It's negative where the step releases energy. The surface after was relaxed from this path's end, and may not be in its lowest form.", "eV": {"r²SCAN+rVV10": -1.12, "HSE06-D3(BJ)": -1.21, "rev-vdW-DF2": -1.0, "RPBE": -0.31, "ωB97M-V on a cluster": -1.12}, "agreement": "The slab's 3 methods with dispersion agree on the sign, and span 0.21 eV, or 19% of r²SCAN+rVV10's value. RPBE, without dispersion, has the same sign as r²SCAN+rVV10.", "zero_point_term_to_add_eV": {"r²SCAN+rVV10": -0.02}}, {"quantity": "reaction energy to the lowest product found", "definition": "The same equation's energy, to the lowest product of a separate search over sites and conformers, which a learned potential proposed and DFT relaxed. No path to that product was calculated. This case's series take this value. Its route or site, before it relaxed: at an OH bonded to one Si, with that group's own hydrogen, with MeNH₂ taking the proton. In it O98 is bonded to Si113 and Si74; Si113 is bonded to O98, Cl118, Cl120 and Si115. It's the lower of the two in r²SCAN+rVV10, but in RPBE the product of the plain reaction energy lies lower.", "eV": {"r²SCAN+rVV10": -1.27, "HSE06-D3(BJ)": -1.34, "rev-vdW-DF2": -1.15, "RPBE": -0.17}, "agreement": "The slab's 3 methods with dispersion agree on the sign, and span 0.19 eV, or 15% of r²SCAN+rVV10's value. RPBE, without dispersion, has the same sign as r²SCAN+rVV10."}, {"quantity": "reaction energy before anything leaves", "definition": "The energy of the path's end less that of the reactants apart.", "eV": {"r²SCAN+rVV10": -2.76, "HSE06-D3(BJ)": -2.91, "rev-vdW-DF2": -2.59, "RPBE": -0.92, "ωB97M-V on a cluster": -2.9}, "agreement": "The slab's 3 methods with dispersion agree on the sign, and span 0.32 eV, or 12% of r²SCAN+rVV10's value. RPBE, without dispersion, has the same sign as r²SCAN+rVV10.", "zero_point_term_to_add_eV": {"r²SCAN+rVV10": 0.18}}, {"quantity": "desorption energy of what leaves", "definition": "The energy of the products apart less that of the path's end. It includes the surface's relaxation afterwards, and no barrier to it was searched for.", "eV": {"r²SCAN+rVV10": 1.64, "HSE06-D3(BJ)": 1.7, "rev-vdW-DF2": 1.59, "RPBE": 0.61, "ωB97M-V on a cluster": 1.78}, "agreement": "The slab's 3 methods with dispersion agree on the sign, and span 0.11 eV, or 7% of r²SCAN+rVV10's value. RPBE, without dispersion, has the same sign as r²SCAN+rVV10.", "zero_point_term_to_add_eV": {"r²SCAN+rVV10": -0.2}}], "rate_constants": {"about": "log₁₀ of rates in s⁻¹ over one saddle at one site, by harmonic transition-state theory. Each takes its method's energies, and r²SCAN+rVV10's quantum vibrations of the atoms that the zero-point terms cover, with those under 50 cm⁻¹ raised to that. The spread is that of the methods with dispersion. It isn't the whole error, since tunnelling, other paths, anharmonic motion and the other atoms' entropy are left out. None is given where a barrier is too low for the theory, or from a molecule that the method binds by under 3kT. They haven't been checked against measurements, and aren't rates of growth or etching.", "tables": [{"of": "From intermediate 1 over saddle 2. The products lie above this saddle, so the whole step can be far slower.", "rates": [{"celsius": 100, "log10_per_second": {"r²SCAN+rVV10": 0.7, "HSE06-D3(BJ)": 0.2, "rev-vdW-DF2": 1.3, "RPBE": -1.1, "ωB97M-V on a cluster": 0.9}, "spread_in_decades": 1.1}, {"celsius": 200, "log10_per_second": {"r²SCAN+rVV10": 3.1, "HSE06-D3(BJ)": 2.7, "rev-vdW-DF2": 3.5, "RPBE": 1.7, "ωB97M-V on a cluster": 3.2}, "spread_in_decades": 0.8}, {"celsius": 300, "log10_per_second": {"r²SCAN+rVV10": 4.7, "HSE06-D3(BJ)": 4.3, "rev-vdW-DF2": 5.0, "RPBE": null, "ωB97M-V on a cluster": 4.8}, "spread_in_decades": 0.7}, {"celsius": 400, "log10_per_second": {"r²SCAN+rVV10": 5.8, "HSE06-D3(BJ)": 5.5, "rev-vdW-DF2": 6.1, "RPBE": null, "ωB97M-V on a cluster": 5.8}, "spread_in_decades": 0.6}]}, {"of": "Backwards from the path's end over saddle 1. The molecule can desorb instead, so this doesn't rank gases by how readily they react. In RPBE another saddle or minimum gives a larger rise, so there the step is probably slower.", "rates": [{"celsius": 100, "log10_per_second": {"r²SCAN+rVV10": -6.0, "HSE06-D3(BJ)": -7.3, "rev-vdW-DF2": -5.1, "RPBE": -5.9, "ωB97M-V on a cluster": -7.7}, "spread_in_decades": 2.6}, {"celsius": 200, "log10_per_second": {"r²SCAN+rVV10": -2.1, "HSE06-D3(BJ)": -3.1, "rev-vdW-DF2": -1.4, "RPBE": -2.0, "ωB97M-V on a cluster": -3.4}, "spread_in_decades": 2.0}, {"celsius": 300, "log10_per_second": {"r²SCAN+rVV10": 0.5, "HSE06-D3(BJ)": -0.3, "rev-vdW-DF2": 1.0, "RPBE": 0.5, "ωB97M-V on a cluster": -0.6}, "spread_in_decades": 1.6}, {"celsius": 400, "log10_per_second": {"r²SCAN+rVV10": 2.3, "HSE06-D3(BJ)": 1.6, "rev-vdW-DF2": 2.8, "RPBE": 2.3, "ωB97M-V on a cluster": 1.4}, "spread_in_decades": 1.4}]}]}, "notes": ["Where two minima follow each other on the path, the saddle between them wasn't located. They can differ in conformation or in bonding.", "HSE06-D3(BJ)'s exact exchange is on VASP's coarser grid (PRECFOCK = Fast). "], "states": {"about": "All of these are r²SCAN+rVV10's, unless a key names another method. An atom's number is its place in the cell, and a bonded neighbour is any atom within about 1.3 times the sum of the covalent radii, which at a saddle can be a mere contact. Energies count from the surface before the step, with any arriving gas far away. An imaginary wavenumber is from DFT's curvature along a direction that the optimiser's model gave, so its size is roughly a lower limit. Stiff vibrations are the harmonic ones above 1300 cm⁻¹, of the atoms around the reacting bonds alone. A slab's gap and edges are those of the whole thin slab at its k-points, surface states and underside included, so they aren't the material's own. Where a molecule has no bound empty level, its LUMO is a state of its box. The dipole is the whole cell's, and is positive where its positive end is on top. Bader's charges are from VASP's smooth valence density, in basins that critic2 found, and in tests lay up to 0.23 e from those of our DFT code (about 6% of Si's, and 10% of H's). Bader's charges are left out where their basins were doubtful, and on a slab with covalent bonds between like atoms, where their signs can mislead. Hirshfeld's are on another scale, and are usually several times smaller. ", "in_order": [{"state": "the surface before the step", "is": "a minimum", "lengths_Å": {"O105–H109": 0.96}, "stiff_vibrations_per_cm": [3773], "bonded_neighbours_Å": {"O105": "H109 0.96, Si81 1.63", "H109": "O105 0.96"}, "bader_charges_e": {"O105": -1.49, "H109": 0.69}, "hirshfeld_charges_e": {"O105": -0.28, "H109": 0.17}, "gap_eV": {"r²SCAN+rVV10": 6.71, "HSE06-D3(BJ)": 7.75}, "band_edges_from_the_vacuum_eV": {"r²SCAN+rVV10": {"highest_filled": -8.31, "lowest_empty": -1.6}, "HSE06-D3(BJ)": {"highest_filled": -9.2, "lowest_empty": -1.44}}, "dipole_e_Å": -0.1}, {"state": "the first arriving gas", "is": "a molecule of Si₂Cl₆", "lengths_Å": {"Si113–Cl119": 2.03}, "bonded_neighbours_Å": {"Si113": "Cl120 2.03, Cl118 2.03, Cl119 2.03, Si115 2.33", "Cl119": "Si113 2.03"}, "hirshfeld_charges_e": {"Si113": 0.26, "Cl119": -0.09}, "homo_lumo_gap_eV": {"r²SCAN+rVV10": 6.09, "HSE06-D3(BJ)": 6.83}}, {"state": "the second arriving gas", "is": "a molecule of CH₅N", "bonded_neighbours_Å": {"N122": "H127 1.01, H126 1.01, C121 1.46"}, "bader_charges_e": {"N122": -1.16}, "hirshfeld_charges_e": {"N122": -0.24}, "homo_lumo_gap_eV": {"r²SCAN+rVV10": 5.5, "HSE06-D3(BJ)": 6.0}}, {"state": "the adsorbed complex", "is": "a minimum off the path, the lowest that was found with the gas whole, which may lie at another site", "energy_eV": -1.54, "lengths_Å": {"Si113–Cl119": 2.04, "N122–H109": 1.5, "N122–O105": 2.57}, "bonded_neighbours_Å": {"O105": "H109 1.07, Si81 1.61", "H109": "O105 1.07", "Si113": "Cl120 2.03, Cl118 2.04, Cl119 2.04, Si115 2.36", "Cl119": "Si113 2.04", "N122": "H127 1.02, H126 1.02, C121 1.47"}, "bader_charges_e": {"O105": -1.52, "H109": 0.64, "Si113": 2.2, "Cl119": -0.73, "N122": -1.23, "sum over the atoms from the gas": 0.13}, "hirshfeld_charges_e": {"O105": -0.33, "H109": 0.09, "Si113": 0.27, "Cl119": -0.1, "N122": -0.13}, "gap_eV": {"r²SCAN+rVV10": 5.26, "HSE06-D3(BJ)": 6.3}, "dipole_e_Å": 0.17}, {"state": "the path's start", "is": "a minimum", "energy_eV": -1.27, "lengths_Å": {"Si113–O105": 3.03, "O105–H109": 1.06, "Si113–Cl119": 2.05, "H109–N122": 1.55, "H109–Cl119": 2.99}}, {"state": "saddle 1", "is": "a saddle", "energy_eV": -1.26, "lengths_Å": {"Si113–O105": 2.92, "O105–H109": 1.18, "Si113–Cl119": 2.05, "H109–N122": 1.33, "H109–Cl119": 2.96}, "angles_deg": {"H109–O105–Si113": 103, "Cl119–Si113–O105": 76}, "imaginary_wavenumber_per_cm": 357, "bonded_neighbours_Å": {"O105": "H109 1.18, Si81 1.60", "H109": "O105 1.18, N122 1.33", "Si113": "Cl120 2.02, Cl118 2.05, Cl119 2.05, Si115 2.37", "Cl119": "Si113 2.05", "N122": "H127 1.02, H126 1.02, H109 1.33, C121 1.47"}, "bader_charges_e": {"O105": -1.51, "H109": 0.62, "Si113": 2.19, "Cl119": -0.73, "N122": -1.26}, "hirshfeld_charges_e": {"O105": -0.35, "H109": 0.08, "Si113": 0.28, "Cl119": -0.05, "N122": -0.12}, "gap_eV": {"r²SCAN+rVV10": 5.03, "HSE06-D3(BJ)": 6.07}, "dipole_e_Å": 0.0}, {"state": "intermediate 1", "is": "a minimum", "energy_eV": -2.24, "lengths_Å": {"Si113–O105": 3.04, "O105–H109": 2.83, "Si113–Cl119": 2.12, "H109–N122": 1.03, "H109–Cl119": 2.98}, "bonded_neighbours_Å": {"O105": "Si81 1.62, Si115 1.67", "H109": "N122 1.03", "Si113": "Cl118 2.05, Cl120 2.08, Cl119 2.12, Si115 2.38", "Cl119": "Si113 2.12", "N122": "H109 1.03, H126 1.03, H127 1.04, C121 1.49"}, "bader_charges_e": {"O105": -1.62, "H109": 0.5, "Si113": 1.73, "Cl119": -0.75, "N122": -1.25}, "hirshfeld_charges_e": {"O105": -0.31, "H109": 0.11, "Si113": 0.22, "Cl119": -0.1, "N122": -0.04}, "gap_eV": {"r²SCAN+rVV10": 4.69, "HSE06-D3(BJ)": 5.4}, "dipole_e_Å": -0.36, "other_bonds_since_the_reactants": "O105–Si115 formed"}, {"state": "intermediate 2", "is": "a minimum", "energy_eV": -1.82, "lengths_Å": {"Si113–O105": 2.82, "O105–H109": 2.22, "Si113–Cl119": 2.12, "H109–N122": 1.02, "H109–Cl119": 2.7}, "other_bonds_since_the_reactants": "O105–Si115 formed"}, {"state": "saddle 2", "is": "a saddle", "energy_eV": -1.39, "lengths_Å": {"Si113–O105": 2.4, "O105–H109": 1.83, "Si113–Cl119": 2.09, "H109–N122": 1.04, "H109–Cl119": 2.66}, "angles_deg": {"H109–O105–Si113": 97, "Cl119–Si113–O105": 84}, "bonded_neighbours_Å": {"O105": "Si81 1.60", "H109": "N122 1.04", "Si113": "Cl120 2.04, Cl118 2.08, Cl119 2.09, Si115 2.33", "Cl119": "Si113 2.09", "N122": "H127 1.03, H126 1.03, H109 1.04, C121 1.48"}, "bader_charges_e": {"O105": -1.53, "H109": 0.57, "Si113": 2.18, "Cl119": -0.74, "N122": -1.28}, "hirshfeld_charges_e": {"O105": -0.38, "H109": 0.09, "Si113": 0.28, "Cl119": -0.07, "N122": -0.06}, "gap_eV": {"r²SCAN+rVV10": 4.86, "HSE06-D3(BJ)": 5.75}, "dipole_e_Å": -0.19}, {"state": "intermediate 3", "is": "a minimum", "energy_eV": -2.3, "lengths_Å": {"Si113–O105": 1.66, "O105–H109": 3.04, "Si113–Cl119": 2.34, "H109–N122": 1.03, "H109–Cl119": 3.15}, "bonded_neighbours_Å": {"O105": "Si81 1.62, Si113 1.66", "H109": "N122 1.03", "Si113": "O105 1.66, Cl120 2.07, Cl118 2.16, Cl119 2.34, Si115 2.37", "Cl119": "Si113 2.34", "N122": "H109 1.03, H126 1.03, H127 1.04, C121 1.49"}, "bader_charges_e": {"O105": -1.63, "H109": 0.51, "Si113": 2.66, "Cl119": -0.74, "N122": -1.26}, "hirshfeld_charges_e": {"O105": -0.31, "H109": 0.11, "Si113": 0.3, "Cl119": -0.17, "N122": -0.04}, "gap_eV": {"r²SCAN+rVV10": 4.84, "HSE06-D3(BJ)": 5.54}, "dipole_e_Å": -0.26}, {"state": "saddle 3", "is": "a saddle", "energy_eV": -2.28, "lengths_Å": {"Si113–O105": 1.64, "O105–H109": 3.01, "Si113–Cl119": 2.66, "H109–N122": 1.03, "H109–Cl119": 2.98}, "angles_deg": {"H109–O105–Si113": 78, "Cl119–Si113–O105": 84}, "bonded_neighbours_Å": {"O105": "Si81 1.63, Si113 1.64", "H109": "N122 1.03", "Si113": "O105 1.64, Cl120 2.04, Cl118 2.10, Cl119 2.66, Si115 2.35", "Cl119": "Si113 2.66", "N122": "H109 1.03, H126 1.03, H127 1.04, C121 1.49"}, "bader_charges_e": {"O105": -1.63, "H109": 0.51, "Si113": 2.61, "Cl119": -0.72, "N122": -1.26}, "hirshfeld_charges_e": {"O105": -0.3, "H109": 0.11, "Si113": 0.32, "Cl119": -0.24, "N122": -0.04}, "gap_eV": {"r²SCAN+rVV10": 5.26, "HSE06-D3(BJ)": 6.0}, "dipole_e_Å": -0.14}, {"state": "the path's end", "is": "a minimum", "energy_eV": -2.76, "lengths_Å": {"Si113–O105": 1.62, "O105–H109": 2.96, "Si113–Cl119": 5.63, "H109–N122": 1.02, "H109–Cl119": 4.72}, "bonded_neighbours_Å": {"O105": "Si113 1.62, Si81 1.64", "H109": "N122 1.02", "Si113": "O105 1.62, Cl120 2.02, Cl118 2.05, Si115 2.33", "Cl119": "none", "N122": "H109 1.02, H126 1.03, H127 1.05, C121 1.49"}, "hirshfeld_charges_e": {"O105": -0.3, "H109": 0.12, "Si113": 0.33, "Cl119": -0.32, "N122": -0.04}, "gap_eV": {"r²SCAN+rVV10": 4.66, "HSE06-D3(BJ)": 5.5}, "dipole_e_Å": 0.13}, {"state": "the surface after the step", "is": "a minimum", "lengths_Å": {"Si113–O105": 1.62}, "bonded_neighbours_Å": {"O105": "Si113 1.62, Si81 1.63", "Si113": "O105 1.62, Cl120 2.03, Cl118 2.04, Si115 2.33"}, "hirshfeld_charges_e": {"O105": -0.3, "Si113": 0.33}, "gap_eV": {"r²SCAN+rVV10": 6.06, "HSE06-D3(BJ)": 6.85}, "band_edges_from_the_vacuum_eV": {"r²SCAN+rVV10": {"highest_filled": -7.88, "lowest_empty": -1.83}, "HSE06-D3(BJ)": {"highest_filled": -8.43, "lowest_empty": -1.58}}, "dipole_e_Å": -0.04}, {"state": "the leaving gas", "is": "a molecule of CH₆NCl", "lengths_Å": {"H109–N122": 1.36, "H109–Cl119": 1.48}, "bonded_neighbours_Å": {"H109": "Cl119 1.48", "Cl119": "H109 1.48", "N122": "H127 1.01, H126 1.01, C121 1.47"}, "bader_charges_e": {"H109": 0.46, "Cl119": -0.65, "N122": -1.18}, "hirshfeld_charges_e": {"H109": 0.04, "Cl119": -0.38, "N122": -0.09}, "homo_lumo_gap_eV": {"r²SCAN+rVV10": 5.68, "HSE06-D3(BJ)": 6.02}}]}, "structures": {"about": "Positions in Å of the reacting groups and the atoms that hold them, with the vacuum along +z. The slab is periodic in its plane, so two bonded atoms may be printed a cell apart. The minima and saddles are r²SCAN+rVV10's.", "the path's start": "Si81 5.11 12.18 12.88; O105 5.04 11.67 14.40; H109 4.39 10.91 14.76; Si113 6.90 12.16 16.75; Cl114 5.18 14.80 18.36; Si115 5.01 13.60 16.71; Cl116 4.94 14.87 15.12; Cl117 3.20 12.67 16.89; Cl118 7.82 12.51 18.54; Cl119 6.50 10.16 16.74; Cl120 8.23 12.59 15.29; C121 3.35 9.09 16.46; N122 3.37 9.84 15.20; H123 2.44 8.49 16.58; H124 4.20 8.42 16.50; H125 3.42 9.78 17.30; H126 2.48 10.32 15.06; H127 3.45 9.17 14.44", "saddle 1": "Si81 5.11 12.17 12.91; O105 5.03 11.66 14.42; H109 4.31 10.81 14.81; Si113 6.88 12.04 16.64; Cl114 5.23 14.66 18.32; Si115 5.03 13.52 16.63; Cl116 4.99 14.85 15.09; Cl117 3.17 12.67 16.80; Cl118 7.83 12.36 18.43; Cl119 6.49 10.03 16.65; Cl120 8.24 12.44 15.19; C121 3.32 9.15 16.38; N122 3.39 9.89 15.11; H123 2.38 8.61 16.48; H124 4.14 8.43 16.43; H125 3.42 9.85 17.22; H126 2.51 10.37 14.93; H127 3.51 9.21 14.36", "saddle 2": "Si81 5.14 12.17 12.97; O105 5.05 11.72 14.50; H109 3.95 10.43 15.19; Si113 6.65 11.71 16.29; Cl114 5.08 14.25 18.18; Si115 4.90 13.26 16.37; Cl116 4.91 14.81 15.03; Cl117 2.95 12.55 16.51; Cl118 7.64 11.91 18.11; Cl119 6.21 9.67 16.38; Cl120 8.17 11.97 14.96; C121 2.84 9.05 16.40; N122 3.23 9.68 15.13; H123 2.04 8.33 16.21; H124 3.70 8.53 16.83; H125 2.49 9.81 17.10; H126 2.42 10.15 14.68; H127 3.64 8.99 14.49", "saddle 3": "Si81 5.14 12.24 12.87; O105 4.96 11.71 14.41; H109 3.53 9.67 16.08; Si113 5.61 11.97 15.89; Cl114 5.54 14.72 18.27; Si115 4.73 14.07 16.51; Cl116 4.96 15.54 15.12; Cl117 2.67 13.93 16.85; Cl118 4.64 11.07 17.53; Cl119 6.47 9.46 15.66; Cl120 7.60 12.43 16.00; C121 1.94 8.30 15.94; N122 2.91 9.27 15.36; H123 1.32 7.90 15.14; H124 2.49 7.49 16.42; H125 1.32 8.82 16.68; H126 2.42 10.04 14.88; H127 3.53 8.79 14.67", "the path's end": "Si81 5.16 12.28 12.76; O105 5.14 11.62 14.26; H109 3.64 9.75 16.00; Si113 5.93 11.91 15.65; Cl114 5.29 14.00 18.58; Si115 4.65 13.53 16.72; Cl116 4.51 15.21 15.57; Cl117 2.76 12.71 16.85; Cl118 5.88 10.19 16.77; Cl119 6.88 6.37 15.43; Cl120 7.87 12.44 15.43; C121 2.22 8.23 15.83; N122 3.10 9.28 15.27; H123 1.67 7.76 15.02; H124 2.83 7.49 16.34; H125 1.52 8.68 16.54; H126 2.56 10.00 14.77; H127 3.81 8.85 14.63"}, "notes_on_the_results": {"doubts": ["Intermediate 2 lies 0.42 eV above intermediate 1. No path up to it was converged, so a higher saddle may lie there.", "Another proposed path, which might be lower, came to nothing in DFT. The path has a hump, at which no saddle was found.", "The barrier counts from intermediate 1, in which a bond has already changed, and which lies 0.70 eV below the whole adsorbed gas."]}, "run_times": ["search for the step's paths with the learned potential PET-MAD and D3(BJ) (127 atoms): 17,554 s on 16 vCPUs (AMD EPYC).", "first guesses at the step's saddles with the learned potential PET-MAD and D3(BJ) (127 atoms): 598 s on 16 vCPUs (AMD EPYC).", "searches for saddles and their ends with a learned potential, and not DFT, 3 runs (127 atoms): 62 to 567 s each on one shared H100.", "relaxations with a learned potential, and not DFT, 2 runs (118 to 127 atoms): 12 to 41 s each on one shared H100.", "checks of the proposed structures with the learned potential PET-MAD and D3(BJ), 2 runs (127 atoms): 44 to 267 s each on 8 vCPUs (Intel Xeon).", "search for the lowest product with the learned potential PET-MAD and D3(BJ) (127 atoms): 626 s on 16 vCPUs (AMD EPYC).", "single points of a molecule or a capped cluster in HSE06-D3(BJ), ωB97M-V, r²SCAN+rVV10, in a triple-zeta basis, in PySCF, 5 runs (6 to 12 atoms): 31 to 118 s each on 8 vCPUs (AMD EPYC, Intel Xeon).", "single points of a molecule or a capped cluster in HSE06-D3(BJ), ωB97M-V, r²SCAN+rVV10, in a triple-zeta basis, in PySCF, 7 runs (21 atoms): 194 to 208 s each on 16 vCPUs (AMD EPYC, Intel Xeon)."]}